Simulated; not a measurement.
{"formula": "V4ZnAlN2", "space_group": "P-6m2", "property": "orbital make-up of the electronic states", "method": {"name": "r²SCAN, with Löwdin's projections of the states", "program": "our DFT code", "known_error": "In our tests on 61 crystals, our DFT code and VASP agreed within 0.05 eV on a centre and 1 point on a share nine times in ten, but another choice of orbitals often changes a share by 10 to 60% of itself, and typically moves a centre by 0.1 eV, or by 0.3 for an early metal's d and 0.7 for a metal's p."}, "notes": ["Our DFT code projects the states on free atoms' orbitals, made orthogonal by Löwdin's method, and our own script averages over energy, so counts and shares are approximate.", "A shell's centre is the mean energy of the middle 80% of its filled states, over all its element's atoms, and its marks are the means around their 10% and 90% points. Its count includes its share of the bonds, so a formally empty shell has one too.", "What a shell has below the lowest energy that is counted, as in the 2s bands of N, O and F, is left out, so its count can be short.", "In our tests against measurement (in arXiv:1505.05245 and arXiv:2007.11150), r²SCAN put the d states of Zn and Cd 1.6 to 3.2 eV too high.", "Energies are from the Fermi level, and states are counted down to −12 eV, or −17 for Zn 3d. A shell may have gaps between its marks, so its centre is a mean and needn't be a level. Weight in a distant band can pull a mark far out, and the centre too.", "Densities of states are of both spins, and are converged to about 5%, except beside narrow peaks and in dips. Those at the Fermi level are averaged over about 0.1 eV, so beside a steep edge they take in its tail.", "The rest of the states lies in shells that aren't named, such as most elements' outer s, or in no orbital, as between the atoms. Most metals' empty p shells aren't projected on, so their neighbours' counts and shares take in part of that weight.", "The remaining notes are on the crystal's structure and ground state.", "r²SCAN can give a metal moments that are too large, or that the real one lacks, and can choose the wrong order."], "values": {"filled_shells": {"V 3d": {"electrons_per_atom": 3.8, "centre_eV": -2.51, "lower_mark_eV": -6.6, "upper_mark_eV": -0.4}, "Zn 3d": {"electrons_per_atom": 9.9, "centre_eV": -7.16, "lower_mark_eV": -7.6, "upper_mark_eV": -6.8}, "Al 3p": {"electrons_per_atom": 2.3, "centre_eV": -3.68, "lower_mark_eV": -7.6, "upper_mark_eV": -1.6}, "N 2p": {"electrons_per_atom": 4.1, "centre_eV": -6.45, "lower_mark_eV": -7.8, "upper_mark_eV": -4.9}}, "states_at_the_fermi_level_per_eV_per_atom": 0.4, "mean_states_per_eV_per_atom_in_ranges_from_the_fermi_level": {"−1.5 to 0 eV": 0.56, "−0.3 to 0 eV": 0.45, "0 to 0.3 eV": 0.58, "0 to 1.5 eV": 0.9}, "shares_at_the_fermi_level_percent": {"V 3d": 90, "N 2p": 4, "Al 3p": 2, "the rest": 4}, "states_at_the_fermi_level_per_eV_per_atom_of_its_element": {"V 3d": 0.72, "Zn 3d": 0.011, "Al 3p": 0.066, "N 2p": 0.057}}, "structure": {"cell": {"a": 2.859, "c": 13.157}, "sites": [["V", "2g", 0, 0, 0.335], ["V", "2h", "1/3", "2/3", 0.164], ["Zn", "1a", 0, 0, 0], ["Al", "1d", "1/3", "2/3", 0.5], ["N", "2i", "2/3", "1/3", 0.2486]], "relaxed_in": "r²SCAN", "starting_structure": "a calculated one from the Open Quantum Materials Database"}, "ground_state": {"method": "r²SCAN", "program": "our DFT code", "energy_above_hull_meV_per_atom": 71, "magnetic_order": "antiferromagnetic"}, "notes_on_the_results": {"notes": ["Within 1.5 eV of the Fermi level the density of states, per eV and atom and averaged over about 0.1 eV, is highest (1.34) at +0.95 eV. Within 1.5 eV of the Fermi level it is lowest (0.38) at −0.05 eV."]}, "run_times": {"this_property": ["Our DFT code, r²SCAN single point with density of states (16 atoms, 12×12×12 k-mesh, 23×23×23 k-mesh for the density of states, spin-polarised): 7.7 min on 16 vCPUs (AMD EPYC)."]}}